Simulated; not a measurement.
{"formula": "Mg4Ni3In8", "space_group": "P-4m2", "property": "Bader charges", "method": {"name": "r²SCAN, with Bader's analysis of the density", "program": "our DFT code", "known_error": "In our tests on over 100 crystals, our DFT code's and VASP's mean charges of an element differed by 0.01 e in the median, and by about 0.3 e at most, in perchlorates, where our DFT code's match a calculation with all the electrons."}, "notes": ["Sites are numbered by element in the order of the structure's list, and are given only where an element's atoms differ by 0.05 e or more.", "A Bader charge is not an oxidation state: in a salt it's usually smaller, and in an alloy it also counts how the atoms share the space.", "Our own script averages the atoms' charges, and gives any maximum of the density on a bond between two like atoms of a non-metal or metalloid to those atoms.", "Electrons between the atoms, as in an electride, count as an atom's unless the density has a maximum there."], "structure": {"cell": {"a": 4.373, "c": 16.128}, "sites": [["Mg", "2g", 0, 0.5, 0.1012], ["Mg", "2g", 0, 0.5, 0.5993], ["Ni", "1a", 0, 0, 0], ["Ni", "1b", 0.5, 0.5, 0], ["Ni", "1c", 0.5, 0.5, 0.5], ["In", "2e", 0, 0, 0.2574], ["In", "2f", 0.5, 0.5, 0.2497], ["In", "2g", 0, 0.5, 0.4159], ["In", "2g", 0, 0.5, 0.9109]], "relaxed_in": "r²SCAN", "starting_structure": "a calculated one from the Alexandria database"}, "values": {"mean_charges_e": {"Mg": 1.53, "Ni": -1.05, "In": -0.37}, "charges_of_unlike_sites_e": {"Mg1": 1.56, "Mg2": 1.51, "Ni1": -0.91, "Ni2": -0.9, "Ni3": -1.32, "In1": -0.5, "In2": -0.35, "In3": -0.39, "In4": -0.26}, "mean_basin_volumes_Å3": {"Mg": 6.9, "Ni": 19.8, "In": 27.7}}, "ground_state": {"method": "r²SCAN", "program": "our DFT code", "energy_above_hull_meV_per_atom": 77, "magnetic_order": "none"}, "run_times": {"this_property": ["Our DFT code, r²SCAN single point with Bader charges (15 atoms, 363 k-points): 58 s on 4 vCPUs (AMD EPYC)."]}}